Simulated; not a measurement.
{"title": "an adsorbed MoBr₂ taking Br from the terrace, and leaving as MoBr₃, on Mo(110) with 1 Br on the cell's terrace", "sort": "a metal adatom's uptake of a ligand, and its desorption", "process": "chemical etching, by neutral molecules or atoms in a vacuum, with no ions, light or solvent", "equation": "*MoBr₂ + *Br → MoBr₃(g)", "notation": "A star marks an atom or group that is bound to the metal, and (g) one molecule in the gas. The adatom is written with every ligand that touches it, whether or not that also touches the terrace.", "surface": "Mo(110), with one Mo adatom as *MoBr₂, and 1 further Br on the terrace in each cell (0.9 per nm²). A learned potential relaxed 240 arrangements, and DFT 3 of the lowest that have just those ligands on the adatom, a further Br near it and a whole terrace. The lowest that kept those ligands and the terrace in DFT is used, and another form may be lower.", "series": [{"series": "A metal's adatom takes a ligand from the terrace and desorbs (the element that it takes: Br; the atoms of that element that it already has: 2; its other ligands, which are O atoms: 0; the atoms of that element on the cell's terrace: 1)", "what_changes": "the metal and its face", "here": "Mo on Mo(110)"}, {"series": "A metal's adatom takes a ligand from the terrace and desorbs (the metal and its face: Mo on Mo(110); the atoms of that element that it already has: 2; its other ligands, which are O atoms: 0; the atoms of that element on the cell's terrace: 1)", "what_changes": "the element that it takes", "here": "Br"}, {"series": "A metal's adatom takes a ligand from the terrace and desorbs (the metal and its face: Mo on Mo(110); the element that it takes: Br; its other ligands, which are O atoms: 0; the atoms of that element on the cell's terrace: 1)", "what_changes": "the atoms of that element that it already has", "here": 2}, {"series": "A metal's adatom takes a ligand from the terrace and desorbs (the metal and its face: Mo on Mo(110); the element that it takes: Br; the atoms of that element that it already has: 2; its other ligands, which are O atoms: 0)", "what_changes": "the atoms of that element on the cell's terrace", "here": 1}], "method": {"slab": "The slab was cut from the bulk crystal, with 4 atomic layers. The lowest 2 are held at the bulk's places. For this record DFT relaxed all but the 32 held atoms of the slab's 68 (Mo₆₅Br₃), in a periodic cell of 10.89 by 10.89 Å at 109° (1.12 nm²) that is 25 Å high.", "dft": "Plane-wave PAW DFT, with a cutoff of 510 eV (around which the plane waves fade out), a 3×3 mesh of k-points centred on Γ, Gaussian smearing of 0.2 eV and a dipole correction. Each gas is one molecule in a box, at the same cutoff. Structures were converged on r²SCAN+rVV10's own forces, to 0.03 eV/Å unless a doubt says otherwise, by our optimiser, in which a learned potential only chooses the next point. Each energy is then a single point with a search for lower electronic states, magnetic ones included. The values in rev-vdW-DF2 and RPBE are such single points on r²SCAN+rVV10's structures, and not those methods' own minima or saddles. RPBE has no dispersion term, so can put a state that dispersion binds, as it does a large adsorbed molecule, far too high.", "search": "Paths were searched with the potential PET-MAD (PET-MAD-S 1.6, learned from r²SCAN without spin), with D3(BJ) added. From 2 choices of reacting atoms it relaxed 96 poses with the bonds half made, tried to climb from 2 of them to saddles, and drove the bonds from 10 other starts, and found 11 paths, repeats included. The choices were of these sorts: with Br pulled along the terrace; with Br pulled off the terrace. 4 of the lowest paths were then tried in DFT. The record gives the lowest, preferring those without side reactions. Each saddle has a negative curvature in DFT, and was followed down on both sides. A lower path, or another reaction altogether, may exist. Beside those counts, a second search from 22 new starts, with another learned potential, offered DFT two further paths. A further search with the first potential set a terrace's Br down all around the group, and pulled it in from 8 places where it came to rest. That gave no path, or none that looked clearly better, for DFT to follow.", "zero_point_terms": "They are harmonic, from the vibrations of 8 atoms at and around the reacting bonds, with all the others held.", "warnings": "The optimiser's points go through the program's interface for dynamics, which can warn of a trajectory's energy whenever the search jumps to an unrelated structure. A real change of electronic state at a given structure shows against its single point, and is then listed as a doubt."}, "known_errors": ["This sort of step hasn't been checked against measurements. In a related check of 14 measured bonds of H, O, Cl and I atoms to metals, r²SCAN+rVV10 overbound by a mean 12% (28% in the four with a halogen), where RPBE erred by 5%.", "In 25 such steps whose site and path were searched again, from other seeds and harder, the barrier moved by a mean 0.09 eV (16%). It fell by 0.1 to 0.2 eV in four, and rose by 0.1 to 0.5 eV in six. ", "Energies are electronic ones, extrapolated to no smearing, with no zero-point, thermal or entropy terms and no spin–orbit coupling. They hold for this slab and coverage, and the slab's size wasn't varied for this case.", "The adatom stands for one that a step edge, an ion or earlier etching has supplied, and the cost of making it isn't included. Real metals often etch through a thicker reacted layer, or as dimers and trimers, which weren't calculated."], "doubts": ["The leaving molecule has an open shell, for which semilocal DFT without spin–orbit coupling is less sure. That bears only on the energies to the gas.", "Some of these results are doubtful; see the notes after them."], "reacting_bonds": {"mechanism_searched": "The adatom binds one more Br, which may also stay bound to the terrace. The path ends at the adsorbed MoBr₃, if that has a minimum, and the desorption is then given only as an energy.", "bonds_to_form": ["Mo65–Br68"], "bonds_free_to_break_or_stay": ["Mo60–Br68", "Mo56–Br68"]}, "outcome": "One saddle was found on the path. The step's largest rise is from the surface before the step to the products apart. Another ligand's bond also changes on the way, so the path isn't that of this uptake alone. The barrier counts from before a move of 1.6 Å to the path's start, whose own saddle wasn't located. At the path's end the new ligand is on 3 terrace atoms.", "values": [{"quantity": "barrier, on a path with further reactions", "definition": "The energy of the saddle less that of the surface before the step. The path itself starts 0.36 eV above the latter, and no barrier between those two was calculated.", "eV": {"r²SCAN+rVV10": 0.71, "rev-vdW-DF2": 0.67, "RPBE": 0.68}, "agreement": "The slab's 2 methods with dispersion span 0.04 eV, or 6% of r²SCAN+rVV10's value.", "zero_point_term_to_add_eV": {"r²SCAN+rVV10": -0.01}}, {"quantity": "reverse barrier, with further reactions", "definition": "The energy of the saddle less that of the path's end. It isn't that of the equation as written, since other bonds have changed too (in the path's end, Mo65–Br66 parted).", "eV": {"r²SCAN+rVV10": 0.12, "rev-vdW-DF2": 0.12, "RPBE": 0.1}, "agreement": "The slab's 2 methods with dispersion span 0.00 eV, or 0% of r²SCAN+rVV10's value.", "zero_point_term_to_add_eV": {"r²SCAN+rVV10": -0.01}}, {"quantity": "largest rise", "definition": "Each method's own largest rise from one state to a later one, between the reactants and the products, among the states that it calculated. In r²SCAN+rVV10 it's from the surface before the step to the products apart.", "eV": {"r²SCAN+rVV10": 6.57, "rev-vdW-DF2": 6.49, "RPBE": 4.46}, "agreement": "The slab's 2 methods with dispersion span 0.08 eV, or 1% of r²SCAN+rVV10's value.", "zero_point_term_to_add_eV": {"r²SCAN+rVV10": -0.03}}, {"quantity": "reaction energy", "definition": "The energy of the products apart less that of the surface before the step. It's negative where the step releases energy. The surface after was relaxed from this path's end, and may not be in its lowest form.", "eV": {"r²SCAN+rVV10": 6.57, "rev-vdW-DF2": 6.49, "RPBE": 4.46}, "agreement": "The slab's 2 methods with dispersion agree on the sign, and span 0.08 eV, or 1% of r²SCAN+rVV10's value. RPBE, without dispersion, has the same sign as r²SCAN+rVV10.", "zero_point_term_to_add_eV": {"r²SCAN+rVV10": -0.03}}, {"quantity": "reaction energy before anything leaves, with further reactions", "definition": "The energy of the path's end less that of the surface before the step. The path's end may not be the adsorbed product's lowest form. It isn't that of the equation as written, since other bonds have changed too (in the path's end, Mo65–Br66 parted).", "eV": {"r²SCAN+rVV10": 0.59, "rev-vdW-DF2": 0.55, "RPBE": 0.58}, "agreement": "The slab's 2 methods with dispersion agree on the sign, and span 0.04 eV, or 7% of r²SCAN+rVV10's value. RPBE, without dispersion, has the same sign as r²SCAN+rVV10.", "zero_point_term_to_add_eV": {"r²SCAN+rVV10": -0.01}}, {"quantity": "desorption energy of what leaves, with further reactions", "definition": "The energy of the products apart less that of the path's end. It includes the surface's relaxation afterwards, and no barrier to it was searched for. The path's end may not be the adsorbed product's lowest form. It isn't that of the equation as written, since other bonds have changed too (in the path's end, Mo65–Br66 parted).", "eV": {"r²SCAN+rVV10": 5.98, "rev-vdW-DF2": 5.95, "RPBE": 3.88}, "agreement": "The slab's 2 methods with dispersion agree on the sign, and span 0.03 eV, or 1% of r²SCAN+rVV10's value. RPBE, without dispersion, has the same sign as r²SCAN+rVV10.", "zero_point_term_to_add_eV": {"r²SCAN+rVV10": -0.02}}], "notes": ["A separate search found no form of the adsorbed product that kept just its ligands and the terrace."], "states": {"about": "All of these are r²SCAN+rVV10's, unless a key names another method. An atom's number is its place in the cell, and a bonded neighbour is any atom within about 1.3 times the sum of the covalent radii, which at a saddle can be a mere contact. Energies count from the surface before the step, with any arriving gas far away. An imaginary wavenumber is from DFT's curvature along a direction that the optimiser's model gave, so its size is a lower limit. Atoms' moments are Hirshfeld's. Where a molecule has no bound empty level, its LUMO is a state of its box. A d band's centre is taken from 10 eV below the Fermi level to 5 eV above. The dipole is the whole cell's, and is positive where its positive end is on top.", "in_order": [{"state": "the surface before the step", "is": "a minimum", "energy_eV": 0.0, "lengths_Å": {"Mo65–Br68": 4.96, "Mo60–Br68": 2.66, "Mo56–Br68": 2.71}, "bonded_neighbours_Å": {"Mo56": "10 Mo at 2.63 to 3.17, Br68 2.71", "Mo60": "10 Mo at 2.63 to 3.16, Br68 2.66", "Mo65": "Mo61 2.40, Mo49 2.53, Mo50 2.58, Mo62 3.32, Br66 2.62, Br67 2.72", "Br68": "Mo60 2.66, Mo56 2.71, Mo57 2.71"}, "bader_charges_e": {"Mo56": 0.09, "Mo60": 0.12, "Mo65": 0.25, "Br68": -0.57}, "work_function_eV": 4.08, "d_band_centres_from_the_fermi_level_eV": {"Mo56": -0.41, "Mo60": -0.43, "Mo65": -0.31}, "dipole_e_Å": 0.45}, {"state": "the path's start", "is": "a minimum", "energy_eV": 0.36, "lengths_Å": {"Mo65–Br68": 3.45, "Mo60–Br68": 2.69, "Mo56–Br68": 3.97}, "other_bonds_since_the_reactants": "Mo61–Br68 formed"}, {"state": "the saddle", "is": "a saddle", "energy_eV": 0.71, "lengths_Å": {"Mo65–Br68": 2.75, "Mo60–Br68": 4.21, "Mo56–Br68": 5.27}, "angles_deg": {"Mo60–Br68–Mo65": 94, "Mo56–Br68–Mo65": 124}, "imaginary_wavenumber_per_cm": 54, "bonded_neighbours_Å": {"Mo56": "10 Mo at 2.64 to 3.16", "Mo60": "10 Mo at 2.62 to 3.16", "Mo65": "Mo49 2.46, Mo50 2.46, Mo61 2.52, Mo62 3.32, Br68 2.75, Br67 2.91, Br66 2.99", "Br68": "Mo65 2.75, Mo61 2.77, Mo57 2.82, Mo62 2.84"}, "bader_charges_e": {"Mo56": -0.05, "Mo60": -0.05, "Mo65": 0.33, "Br68": -0.58}, "work_function_eV": 4.14, "dipole_e_Å": 0.42, "other_bonds_since_the_reactants": "Mo61–Br68 and Mo62–Br68 formed, and Mo62–Br66 parted"}, {"state": "the path's end", "is": "a minimum", "energy_eV": 0.59, "lengths_Å": {"Mo65–Br68": 2.73, "Mo60–Br68": 4.19, "Mo56–Br68": 5.21}, "bonded_neighbours_Å": {"Mo56": "10 Mo at 2.63 to 3.14", "Mo60": "10 Mo at 2.62 to 3.15", "Mo65": "Mo50 2.45, Mo61 2.45, Mo49 2.48, Mo62 3.25, Br68 2.73, Br67 2.96", "Br68": "Mo65 2.73, Mo57 2.77, Mo61 2.79, Mo62 2.84"}, "bader_charges_e": {"Mo56": -0.04, "Mo60": -0.04, "Mo65": 0.24, "Br68": -0.58}, "work_function_eV": 4.08, "dipole_e_Å": 0.45, "other_bonds_since_the_reactants": "Mo55–Br66, Mo61–Br68 and Mo62–Br68 formed, and Mo62–Br66 and Mo65–Br66 parted"}, {"state": "the surface after the step", "is": "a minimum", "bonded_neighbours_Å": {"Mo56": "10 Mo at 2.65 to 3.14", "Mo60": "10 Mo at 2.65 to 3.14"}, "bader_charges_e": {"Mo56": -0.07, "Mo60": -0.07}, "work_function_eV": 4.74, "dipole_e_Å": 0.08}, {"state": "the leaving gas", "is": "a molecule of MoBr₃", "lengths_Å": {"Mo65–Br68": 2.38}, "bonded_neighbours_Å": {"Mo65": "Br67 2.38, Br66 2.38, Br68 2.38", "Br68": "Mo65 2.38"}, "bader_charges_e": {"Mo65": 1.34, "Br68": -0.45}, "moments_muB": {"molecule": 3.0, "Mo65": 2.77}, "homo_lumo_gap_eV": {"r²SCAN+rVV10": 1.59}}]}, "structures": {"about": "Positions in Å of the reacting groups and the atoms that hold them, with the vacuum along +z. The minima and saddles are r²SCAN+rVV10's. The slab is periodic in its plane, so two bonded atoms may be printed a cell apart.", "the path's start": "Mo49 3.69 5.15 12.66; Mo50 2.79 7.67 12.67; Mo51 1.79 10.27 12.62; Mo52 4.58 2.55 12.65; Mo55 4.55 10.26 12.56; Mo56 3.61 12.84 12.57; Mo57 -1.91 5.17 12.64; Mo60 -0.87 2.55 12.61; Mo61 0.84 5.12 12.63; Mo62 -0.03 7.74 12.63; Mo64 1.86 2.55 12.61; Mo65 2.17 5.98 14.47; Br66 1.43 8.48 14.90; Br67 3.22 3.51 14.88; Br68 -0.74 4.15 14.77", "the saddle": "Mo49 3.64 5.13 12.66; Mo50 2.77 7.73 12.58; Mo51 1.75 10.31 12.66; Mo52 4.59 2.52 12.66; Mo55 4.55 10.26 12.57; Mo56 3.61 12.86 12.58; Mo57 -1.82 5.14 12.63; Mo60 -0.89 2.57 12.57; Mo61 0.90 5.12 12.64; Mo62 -0.02 7.70 12.61; Mo64 1.80 2.57 12.61; Mo65 2.30 6.19 14.44; Br66 2.66 9.12 14.91; Br67 3.25 3.46 14.84; Br68 -0.41 6.05 14.89", "the path's end": "Mo49 3.65 5.12 12.67; Mo50 2.74 7.72 12.64; Mo51 1.74 10.35 12.64; Mo52 4.60 2.52 12.65; Mo55 4.57 10.24 12.60; Mo56 3.62 12.86 12.57; Mo57 -1.83 5.15 12.62; Mo60 -0.89 2.56 12.55; Mo61 0.89 5.11 12.62; Mo62 0.00 7.71 12.65; Mo64 1.80 2.56 12.61; Mo65 2.21 6.13 14.42; Br66 3.13 9.54 14.74; Br67 3.28 3.40 14.84; Br68 -0.48 6.02 14.87"}, "notes_on_the_results": {"doubts": ["By the path's end, Mo65–Br66 parted too. The equation doesn't show that, and the energies include it.", "At the saddle none of the step's own bonds is clearly forming or breaking: each is either well beyond a bond's length or little changed by the unstable mode, in which Br66 moves most. So it's either a very loose saddle or that of another motion on the way, such as a group's turning. Values that rest on it are this path's, and a better path may lie lower."]}, "run_times": ["search for an adatom's site with the learned potential PET-MAD and D3(BJ), 2 runs (68 atoms): 340 to 574 s each on 16 vCPUs (AMD EPYC, Intel Xeon).", "r²SCAN+rVV10 relaxation, with the learned potential PET-MAD choosing the steps, 7 runs (64 to 68 atoms): 115 to 633 s each on 16 vCPUs (AMD EPYC, Intel Xeon).", "r²SCAN+rVV10 single point, with a search for lower electronic states, 10 runs (64 to 68 atoms): 414 to 1,150 s each on 16 vCPUs (AMD EPYC, Intel Xeon).", "r²SCAN+rVV10 relaxations of a molecule in the DFT code, from several shapes and spins (4 atoms): 2,499 s on 8 vCPUs (Intel Xeon).", "search for the step's paths with the learned potential PET-MAD and D3(BJ) (68 atoms): 566 s on 16 vCPUs (AMD EPYC).", "starts for a second search with the learned potential PET-MAD and D3(BJ) (68 atoms): 300 s on 8 vCPUs (AMD EPYC).", "searches for saddles and their ends with a learned potential, and not DFT (68 atoms): 28 s on one shared H100.", "single points on a second search's paths with the learned potential PET-MAD and D3(BJ) (68 atoms): 53 s on 4 vCPUs (AMD EPYC).", "r²SCAN+rVV10 search for saddles and their ends in the DFT code, with the learned potential PET-MAD choosing the steps (68 atoms): 2,034 s on 16 vCPUs (AMD EPYC).", "r²SCAN+rVV10 relaxation of a molecule in the DFT code, with the learned potential PET-MAD choosing the steps, 2 runs (4 atoms): 61 to 76 s each on 8 vCPUs (AMD EPYC).", "r²SCAN+rVV10 single point of a molecule in the DFT code, with a search for lower electronic states, 2 runs (4 atoms): 39 to 41 s each on 8 vCPUs (AMD EPYC).", "rev-vdW-DF2 single point of a molecule in the DFT code, with a search for lower electronic states (4 atoms): 19 s on 8 vCPUs (AMD EPYC).", "RPBE single point of a molecule in the DFT code, with a search for lower electronic states (4 atoms): 30 s on 8 vCPUs (AMD EPYC).", "rev-vdW-DF2 single point, with a search for lower electronic states (68 atoms): 365 s on 16 vCPUs (Intel Xeon).", "RPBE single point, with a search for lower electronic states (68 atoms): 211 s on 16 vCPUs (AMD EPYC).", "rev-vdW-DF2 single points on 3 structures in the DFT code, with a search for lower electronic states (68 atoms): 1,192 s on 16 vCPUs (Intel Xeon).", "RPBE single points on 3 structures in the DFT code, with a search for lower electronic states (68 atoms): 976 s on 16 vCPUs (AMD EPYC).", "r²SCAN+rVV10 force constants by finite differences in the DFT code, 4 runs (64 to 68 atoms): 661 to 1,737 s each on 16 vCPUs (AMD EPYC, Intel Xeon).", "r²SCAN+rVV10 force constants by finite differences in the DFT code (4 atoms): 156 s on 8 vCPUs (AMD EPYC).", "search for paths from an adatom's other sides with the learned potential PET-MAD and D3(BJ) (68 atoms): 1,190 s on 16 vCPUs (AMD EPYC)."]}